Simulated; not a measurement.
{"formula": "Rb2FeI4", "space_group": "P2_1", "property": "Bader charges", "method": {"name": "r²SCAN+U+rVV10 (U = 2.5 eV on Fe), with Bader's analysis of the density", "program": "our DFT code", "known_error": "In our tests on over 100 crystals, our DFT code's and VASP's mean charges of an element differed by 0.01 e in the median, and by about 0.3 e at most, in perchlorates, where our DFT code's match a calculation with all the electrons."}, "notes": ["A Bader charge is not an oxidation state: in a salt it's usually smaller, and in an alloy it also counts how the atoms share the space.", "Our own script averages the atoms' charges, and gives any maximum of the density on a bond between two like atoms of a non-metal or metalloid to those atoms.", "The values leave out spin–orbit coupling.", "The remaining notes are on the crystal's structure and ground state.", "In our tests on five chlorides and bromides, the gap in r²SCAN with a U was up to 1.5 eV too narrow.", "With spin–orbit coupling a gap in r²SCAN+U+rVV10 is usually too narrow, so it needn't be nearer the real one than the gap without.", "r²SCAN+U+rVV10 can choose the wrong magnetic order, or give one to a crystal that really has none."], "structure": {"cell": {"a": 7.684, "b": 8.155, "c": 10.189, "beta": 109.64}, "sites": [["Rb", "2a", 0.202, 0, 0.0432], ["Rb", "2a", 0.2796, -0.0058, 0.5785], ["Fe", "2a", 0.2106, 0.5207, 0.7917], ["I", "2a", 0.0008, 0.7548, 0.2684], ["I", "2a", 0.0329, 0.2656, 0.2756], ["I", "2a", 0.3826, 0.5432, 0.0655], ["I", "2a", 0.4169, 0.5263, 0.63]], "relaxed_in": "r²SCAN+U+rVV10 (U = 2.5 eV on Fe)", "starting_structure": "a calculated one from the Materials Project"}, "values": {"mean_charges_e": {"Rb": 0.84, "Fe": 1.01, "I": -0.67}, "mean_basin_volumes_Å3": {"Rb": 30.4, "Fe": 15.7, "I": 55.5}}, "ground_state": {"method": "r²SCAN+U+rVV10", "program": "our DFT code", "energy_above_hull_meV_per_atom": 0, "magnetic_order": "antiferromagnetic"}, "run_times": {"this_property": ["Our DFT code, r²SCAN+U+rVV10 single point with Bader charges (14 atoms, 72 k-points, spin-polarised): 1.8 min on 16 vCPUs (AMD EPYC)."]}}